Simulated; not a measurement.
{"formula": "Fe2ZnAl", "space_group": "Cmmm", "property": "magnetic ground state among collinear orders", "method": {"name": "r²SCAN", "program": "dft", "known_error": "On metals of V to Ni other than oxides and halides in our tests, it told rightly whether a magnet has a net moment or is an antiferromagnet in 82 of 96, made strong magnets' net moments 14% too large on average, and gave moments to 13 of 22 that have no magnetic order. Its competing phases and elements may have used any of our builds. Put on one zero, their energies agreed within 0.13 meV per atom in nine of ten, but about one magnetic run in fifty ended in another state."}, "notes": ["The moments are spins alone, and a site's is that within a sphere whose radius is about 0.4 of its atom's shortest bond.", "r²SCAN puts the magnetic metals Cr, Fe and Co too low in energy beside many of their compounds, so one that has been made can seem unstable, most of all where that element is among its competing phases.", "Plain r²SCAN's moments in the antiferromagnetic metals that we tested were about right where the measured ones are large, but 1 to 2 μB too high where those are about 2 μB or less. Plain r²SCAN also gives moments, small or large, to many metals that have no magnetic order."], "caution": "Some of these results are doubtful; see the notes after them.", "structure": {"cell": {"a": 3.565, "b": 3.738, "c": 7.606}, "sites": [["Fe", "4k", 0, 0, 0.2532], ["Zn", "2b", 0.5, 0, 0], ["Al", "2c", 0.5, 0, 0.5]], "relaxed_in": "r²SCAN", "starting_structure": "a calculated one from the Alexandria database"}, "values": {"magnetic_order": "antiferromagnetic", "kind_of_order_is_decided_in_this_method": true, "net_moment_μB_per_formula_unit": 0.0, "site_moments_μB": {"Fe": [2.6, -2.6], "Zn": [0.07, -0.07]}, "list_of_orders": [{"order": "the ground state's order (spins opposed in none of the Fe–Fe pairs at 2.59 Å, all at 3.75 Å and none at 3.84 Å)", "energy_meV_per_magnetic_atom": -46}, {"order": "spins opposed in none of the Fe–Fe pairs at 2.59 Å, all at 3.75 Å and all at 3.84 Å", "energy_meV_per_magnetic_atom": -33}, {"order": "parallel spins", "energy_meV_per_magnetic_atom": 0}, {"order": "spins opposed in none of the Fe–Fe pairs at 2.59 Å, none at 3.75 Å and all at 3.84 Å", "energy_meV_per_magnetic_atom": 4.8}, {"order": "spins opposed in all of the Fe–Fe pairs at 2.59 Å, none at 3.75 Å and none at 3.84 Å", "energy_meV_per_magnetic_atom": 285}]}, "ground_state": {"method": "r²SCAN", "program": "dft", "energy_above_hull_meV_per_atom": 49}, "notes_on_the_results": {"notes": ["By their coarse meshes of k-points, the list's energies can be several meV off.", "Spins are parallel out to 3.74 Å, and opposed in all of the Fe–Fe pairs at 3.75 Å and in none at 3.85 Å. The spins form (001) layers 3.9 Å apart, two up and two down.", "This is the lowest state found from 13 collinear starts. The list's distances and energies, per Fe, are from rougher runs with fewer k-points, on the structure relaxed from parallel spins. With the two compared states relaxed and with the full k-points, this state lies 45 meV per Fe below parallel spins. The list leaves out further states, from +209 up."]}}